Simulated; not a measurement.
{"formula": "TiTa2Te4", "space_group": "C2/m", "property": "magnetic moments under pressure", "method": {"name": "r²SCAN, from cells of slightly less and more volume with the shape and atoms relaxed, at 0 K", "program": "dft", "known_error": "In our tests of r²SCAN on three strongly magnetic metals, the net moment's fall with pressure was within 12% of the measured one in two of them, but three times too small in YFe₂, and in 29 crystals whose d ln m/d ln V was 1 or more, another meta-GGA found no magnetic order in half, and typically differed by a factor of two in the rest."}, "notes": ["The values leave out spin–orbit coupling.", "The remaining notes are on the crystal's structure and ground state.", "r²SCAN can give a metal moments that are too large, or that the real one lacks, and can choose the wrong order."], "values": {"log_moment_slope_with_log_volume": 0.79, "hydrostatic_bulk_modulus_GPa": 70.8}, "structure": {"cell": {"a": 15.145, "b": 3.672, "c": 6.757, "beta": 114.33}, "sites": [["Ti", "2a", 0, 0, 0], ["Ta", "4i", 0.2546, 0, 0.3304], ["Te", "4i", 0.1016, 0, 0.4501], ["Te", "4i", 0.3571, 0, 0.0208]], "relaxed_in": "r²SCAN", "starting_structure": "a calculated one from the Alexandria database"}, "ground_state": {"method": "r²SCAN", "program": "dft", "energy_above_hull_meV_per_atom": 42, "magnetic_order": "antiferromagnetic"}, "notes_on_the_results": {"notes": ["With 2% less and more volume (steps of 0.02 in ln V), and the shape and atoms relaxed, in the same magnetic order, the pressure changes by +1.49 and −1.34 GPa, which is a bulk modulus of 70.8 GPa. Each 1% of volume changes a by 0.40%, b by 0.37% and c by 0.28%, and the angles too.", "The integral of the spin density's size, which is 0.28 μB per atom, changes by −1.65% when squeezed and by +1.53% when stretched, so d ln m/d ln V is 0.79."]}, "run_times": {"this_property": ["r²SCAN relaxation in a fixed cell, 9 runs (14 atoms, 294 k-points, spin-polarised): from 48 s (3 steps) to 2.4 min (4 steps) on 16 vCPUs, summing to 14 min."]}}